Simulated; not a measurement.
{"formula": "La4Si7", "space_group": "C2/m", "property": "vacancy", "of": {"defect": "Si vacancy", "site": ["Si", "8j", 0.1232, 0.2488, 0.9603], "charge": 0}, "method": {"name": "r²SCAN supercell, relaxed in a fixed cell", "program": "dft", "known_error": "In 25 pure metals the vacancy's energy was 0.3 eV from the measured one on average and up to 1.1 eV off; no alloy or metallic compound was checked, and of magnetic compounds only two oxides, whose O vacancies were 0.3 and 0.9 eV too high."}, "notes": ["It is in a supercell of 88 atoms that repeats every 12.1 Å.", "Its cell was run without spin, so no moment was looked for.", "In the compound the chemical potential of Si is at most its element's, and wherever it is lower, the vacancy costs less by as much.", "An element's sites are numbered in the order in which the structure lists them."], "values": {"formation_energy_with_its_atom_put_in_its_element_eV": 0.22, "the_same_with_no_atom_moved_eV": 0.32, "element_as": "Si (space group Fd-3m)", "change_of_net_moment_muB": null}, "structure": {"cell": {"a": 8.727, "b": 8.434, "c": 13.946, "beta": 91.57}, "sites": [["La", "4i", 0.1298, 0, 0.1252], ["La", "4i", 0.3706, 0, 0.8751], ["La", "8j", 0.139, 0.2461, 0.3702], ["Si", "4i", 0.113, 0, 0.7114], ["Si", "4i", 0.1241, 0, 0.5424], ["Si", "4i", 0.3877, 0, 0.2991], ["Si", "8j", 0.118, 0.2555, 0.7912], ["Si", "8j", 0.1232, 0.2488, 0.9603]], "relaxed_in": "r²SCAN", "starting_structure": "a guess, made by putting other elements into another crystal's structure, and relaxing or resizing it with learned potentials"}, "ground_state": {"method": "r²SCAN", "program": "dft", "energy_above_hull_meV_per_atom": 21, "magnetic_order": "none"}, "notes_on_the_results": {"notes": ["Of the sites that DFT relaxed, the cheapest is Si5.", "Relaxing moves the nearest atoms: 3 Si by 0.04 Å inwards.", "A learned potential (PET-OMat) gave DFT its first guesses, and found no other low minimum by pushing the atoms around this vacancy. Also relaxed: Si4, 0.33 eV higher (its largest move is Si's 0.09 Å); Si1, 0.37 eV higher (its largest move is Si's 0.09 Å); Si3, 0.57 eV higher (its largest move is Si's 0.10 Å); Si2, 1.18 eV higher. That comparison is only on the relaxation's coarser k-points.", "The remaining notes are on the crystal's structure and ground state.", "Another structure of this formula, one built by analogy with a form of La₄Ge₇, in space group C222_1, lies 19 meV per atom below the crystal."]}, "run_times": {"this_property": ["The learned potential PET-OMat, relaxations of a supercell with a vacancy (87 atoms, 5 defect positions): 32 s on 16 vCPUs (Intel Xeon).", "r²SCAN relaxation in a fixed cell, 6 runs (8 k-points): from 41 s (87 atoms, 5 steps) to 72 s (87 atoms, 4 steps) on 16 vCPUs (AMD EPYC), summing to 5.3 min.", "r²SCAN single point, 6 runs: from 28 s to 40 s (both of those: 87 atoms, 8 k-points) on 16 vCPUs (AMD EPYC), summing to 3.3 min.", "r²SCAN single point (22 atoms, 32 k-points): 10 s on 4 vCPUs (AMD EPYC).", "r²SCAN single point (87 atoms, 96 k-points): 3.4 min on 32 vCPUs (AMD EPYC).", "Together these used 4.2 vCPU-hours.", "Its runs, timed or not, include those on the perfect crystal, but not any shared ones behind its element's energy."]}}